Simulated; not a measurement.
{"formula": "CuInO2", "space_group": "R-3m", "property": "a first look at the phonon spectrum and its stability", "method": {"name": "harmonic phonons in a learned potential, starting from the crystal as relaxed in r²SCAN", "program": "the learned potential PET-OMat", "settings": {"potential": "PET-OMat"}, "run_in": "PET-OMat", "by_quantity": ["standard entropy: PET-OMat, harmonic, on a structure that the potential relaxed and DFT didn't, at 298 K", "heat capacity: PET-OMat, harmonic, at constant volume, on a structure that the potential relaxed and DFT didn't, at 298 K", "highest phonon at Γ without LO–TO splitting: PET-OMat, harmonic, on a structure that the potential relaxed and DFT didn't"], "in_general": "The potential, and not DFT, relaxes the crystal. Force constants come from moving each atom in a supercell. A potential has no electric fields or spins, so the LO–TO splitting is missing. In PET-MAD, 14 of 217 non-magnetic crystals known at room temperature have imaginary modes, and nine in ten of the stable ones' entropies lie within 8% of measured ones (CRC Handbook; Robie and Hemingway, 1995). The potential gives the forces, and no DFT is run. Our own scripts relax the crystal, and find the force constants and frequencies at the calculated wavevectors. phonopy interpolates, and the scripts sum over its modes."}, "notes": ["Dispersion: every mode's frequency in cm⁻¹ along three lines from Γ, in the reciprocal axes of the conventional cell, up to the wave that doubles the primitive cell. A point with * is interpolated."], "values": {"has_no_imaginary_phonon_by_a_learned_potential": true, "lowest_optical_phonon_at_Γ_(negative_if_imaginary)_by_a_learned_potential_in_cm⁻¹": 127, "highest_phonon_at_Γ_without_the_LO_shift_by_a_learned_potential_in_cm⁻¹": 627, "lowest_phonon_among_the_waves_that_double_the_cell_(negative_if_imaginary)_by_a_learned_potential_in_cm⁻¹": 45, "most_imaginary_phonon_(negative_or_0_if_there_is_none)_by_a_learned_potential_in_cm⁻¹": 0, "top_of_the_phonon_spectrum_by_a_learned_potential_in_cm⁻¹": 680, "mean_phonon_frequency_by_a_learned_potential_in_cm⁻¹": 297, "ratio_of_the_lowest_phonon_gap's_upper_edge_to_its_lower_(1_if_there_is_no_gap)_by_a_learned_potential": 1.13, "zero-point_energy_by_a_learned_potential_in_meV_per_atom": 55.2, "vibrational_entropy_at_298_K_by_a_learned_potential_in_J/(K·mol_of_atoms)": 24.4, "harmonic_heat_capacity_at_298_K_by_a_learned_potential_in_J/(K·mol_of_atoms)": 20.4}, "structure": {"cell": {"a": 3.307, "c": 17.317}, "sites": [["Cu", "3a", 0, 0, 0], ["In", "3b", 0, 0, 0.5], ["O", "6c", 0, 0, 0.1056]], "relaxed_in": "r²SCAN", "starting_structure": "a measured one from the Crystallography Open Database"}, "notes_on_the_results": {"notes": ["Harmonic phonons in the learned potential PET-OMat, which learned PBE, from moving each atom in a supercell at least 13 Å across. The potential itself relaxed the crystal, to 14.24 Å³ per atom, and every value here is for that structure, which DFT didn't relax. The potential has no electric fields, so a polar insulator's LO–TO splitting is missing, and the top of its spectrum may be too low.", "Stability: no mode is imaginary at the wavevectors that were calculated, and the interpolation finds none between them, though it can miss a weak instability to a uniform strain.", "At Γ the optical modes are at 127 (×2), 259, 327 (×2), 359 (×2), 592 and 627 cm⁻¹. The whole spectrum's top is 680 cm⁻¹.", "On the zone's boundary, where a wave doubles the cell, the lowest mode at each point is 45 cm⁻¹ at q = (0, 0, 3/2), 65 cm⁻¹ at q = (0, 1/2, 1) and 91 cm⁻¹ at q = (1/2, 0, 1/2). The softest has 81% of its kinetic energy on In and 19% on O, and moves the atoms mostly perpendicular to c. Here q is in the reciprocal axes of the conventional cell.", "Branches, with each element's share of their kinetic energy: 6 from 0 to 268 cm⁻¹ (47% In, 46% Cu); 4 from 304 to 461 cm⁻¹ (94% O); 2 from 560 to 680 cm⁻¹ (90% O, 10% Cu). The widest gap between them spans 99 cm⁻¹. The lowest gap runs from 268 to 304 cm⁻¹, and the frequency of its upper edge is 1.13 times that of its lower edge.", "The mean frequency is 297 cm⁻¹. By element it is 162 for Cu, 160 for In and 433 for O. At 298 K the root-mean-square displacement along one axis, averaged over all directions, is 0.105 Å for Cu, 0.077 Å for In and 0.083 Å for O.", "The zero-point energy is 55.2 meV per atom, and the vibrational free energy, with it, is 18 meV per atom at 298 K, −85 at 600 K and −278 at 1000 K. At 298 K the entropy is 24.4 and the heat capacity at constant volume 20.4 J/(K·mol of atoms), which is 82% of 3R. These leave out anharmonicity, thermal expansion and any part of the electrons or spins.", "Along (ζ, 0, 0), ζ = 0: 0 (×3), 127 (×2), 259, 327 (×2), 359 (×2), 592, 627; ζ = 3/8*: 78, 91, 94, 128, 197, 230, 330, 391, 393, 458, 591, 606; ζ = 3/4: 83, 87, 108, 123, 164, 226, 337, 371, 374, 430, 571, 651; ζ = 9/8*: 54, 74, 113, 115, 133, 231, 316, 366, 372, 375, 590, 665; ζ = 3/2: 65, 99, 111, 135, 170, 268, 305, 408, 418, 429, 562, 634.", "Along (ζ, ζ, 0), ζ = 0: as above; ζ = 1/6*: 59, 85, 94, 133, 183, 222, 348, 354, 397, 454, 598, 603; ζ = 1/4: 80, 94, 103, 150, 207, 215, 369, 371, 402, 446, 588, 607; ζ = 1/3*: 76, 98, 111, 156, 199, 226, 372, 385, 399, 438, 574, 620; ζ = 1/2: 65, 99, 111, 135, 170, 268, 305, 408, 418, 429, 562, 634.", "Along (0, 0, ζ), ζ = 0: as above; ζ = 3/8*: 14 (×2), 52, 125 (×2), 256, 328 (×2), 359 (×2), 592, 638; ζ = 3/4*: 28 (×2), 101, 118 (×2), 245, 330 (×2), 359 (×2), 596, 657; ζ = 9/8*: 40 (×2), 109 (×2), 144, 226, 331 (×2), 359 (×2), 603, 674; ζ = 3/2: 45 (×2), 106 (×2), 167, 211, 331 (×2), 359 (×2), 607, 680."]}, "run_times": {"this_calculation": ["The learned potential PET-OMat, relaxation, and finite-displacement phonons in a supercell (128 atoms, 24 displacements): 20 s on 4 vCPUs (AMD EPYC).", "phonopy, phonon spectrum and thermal properties from given force constants (4 atoms): 1 s on 4 vCPUs (AMD EPYC).", "phonopy, phonon dispersion from given force constants (4 atoms): 1 s on 4 vCPUs (AMD EPYC).", "Together these used 88 vCPU-seconds."]}}